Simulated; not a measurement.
{"formula": "C10H10Br4MnN2", "space_group": "C2/c", "property": "electronic permittivity and Born charges", "method": {"name": "HSE06 perturbation theory, with the ions held, on the structure from r²SCAN+rVV10, in its magnetic order", "program": "dft", "known_error": "In our tests of HSE06 on 15 magnetic insulators, beside four in which it gave no value or didn't finish, the electronic permittivity was typically 6% from the measured one, and no crystal's mean error was much over 10%, except in two compounds of Eu, whose values were 20 and 51% too high, but no tested crystal was molecular or hydrogen-bonded or was made of layers or chains."}, "notes": ["The indices and the reflectance, at normal incidence, hold well below the gap and above the vibrations, and the polarisability is by Clausius and Mossotti's relation. A single permittivity is a mean over directions, and the single index and the reflectance follow from the mean electronic permittivity. The principal indices are listed lowest first, and the birefringence is their spread.", "Tensors have x along a and y in the plane of a and b, and a Born tensor is that of the atom at its site's listed position, with a row for each direction of the field. An element's sites are numbered in the structure's order.", "The structure's stability wasn't tested in HSE06.", "The remaining notes are on the crystal's structure and ground state.", "Without a U, the gap in r²SCAN+rVV10 of a compound with moments on an open d shell can be several times too narrow.", "r²SCAN+rVV10 can choose the wrong magnetic order, or give one to a crystal that really has none."], "caution": "Some of these results are doubtful; see the notes after them.", "structure": {"cell": {"a": 15.831, "b": 13.103, "c": 7.006, "beta": 114.24}, "sites": [["N", "8f", 0.2242, 0.0831, 0.1352], ["H", "8f", 0.0481, 0.2415, 0.905], ["H", "8f", 0.0738, 0.0832, 0.3197], ["H", "8f", 0.2096, 0.2367, 0.1784], ["H", "8f", 0.2089, 0.4147, 0.7512], ["H", "8f", 0.2348, 0.0717, 0.5927], ["Mn", "4e", 0, 0.417, 0.25], ["C", "8f", 0.0472, 0.0798, 0.8332], ["C", "8f", 0.0861, 0.1705, 0.9368], ["C", "8f", 0.1, 0.0098, 0.3909], ["C", "8f", 0.1754, 0.17, 0.0894], ["C", "8f", 0.1892, 0.0061, 0.5421], ["Br", "8f", 0.1036, 0.4363, 0.0236], ["Br", "8f", 0.114, 0.2777, 0.4915]], "relaxed_in": "r²SCAN+rVV10", "starting_structure": "a measured one from the Crystallography Open Database"}, "values": {"electronic_permittivity": 3.49, "refractive_index": 1.87, "principal_refractive_indices": [1.724, 1.9, 1.97], "birefringence": 0.246, "reflectance_below_the_gap": 0.092, "electronic_polarisability_Å3_per_formula_unit": 35.8, "electronic_permittivity_tensor": [[3.4, 0, 0.45], [0, 3.61, 0], [0.45, 0, 3.45]], "born_charges_e": [{"site": "N", "mean": -0.52, "tensor": [[-0.7, 0.07, -0.59], [-0.07, -0.05, 0.04], [-0.57, 0.07, -0.82]]}, {"site": "H1", "mean": 0.25, "tensor": [[0.2, 0, -0.03], [0, 0.38, 0.07], [-0.05, 0.09, 0.17]]}, {"site": "H2", "mean": 0.21, "tensor": [[0.14, 0.01, -0.05], [0.03, 0.32, 0.08], [-0.05, 0.08, 0.16]]}, {"site": "H3", "mean": 0.27, "tensor": [[0.28, -0.02, 0.07], [-0.02, 0.25, -0.03], [0.1, 0.04, 0.27]]}, {"site": "H4", "mean": 0.77, "tensor": [[0.79, 0.01, 0.46], [0.04, 0.57, 0.09], [0.47, 0.12, 0.93]]}, {"site": "H5", "mean": 0.27, "tensor": [[0.3, 0.04, 0.08], [0.01, 0.24, 0], [0.07, 0.03, 0.27]]}, {"site": "Mn", "mean": 2.4, "tensor": [[2.24, 0, -0.09], [0, 2.42, 0], [0.03, 0, 2.54]]}, {"site": "C1", "mean": 0.38, "tensor": [[0.29, -0.02, 0.31], [-0.1, 0.43, -0.03], [0.29, 0.17, 0.41]]}, {"site": "C2", "mean": -0.33, "tensor": [[-0.25, -0.14, -0.33], [-0.44, -0.24, -0.59], [-0.43, -0.29, -0.49]]}, {"site": "C3", "mean": -0.34, "tensor": [[-0.43, -0.12, -0.27], [-0.41, -0.33, -0.43], [-0.14, -0.07, -0.27]]}, {"site": "C4", "mean": 0.31, "tensor": [[0.34, -0.27, 0.21], [0.37, 0.08, 0.52], [0.35, -0.2, 0.51]]}, {"site": "C5", "mean": 0.15, "tensor": [[0.38, -0.21, 0.27], [0.32, -0.12, 0.4], [0.09, -0.19, 0.2]]}, {"site": "Br1", "mean": -1.29, "tensor": [[-1.4, -0.01, 0.14], [0.01, -1.2, 0.24], [0.04, 0.26, -1.29]]}, {"site": "Br2", "mean": -1.31, "tensor": [[-1.08, 0.09, -0.23], [0.11, -1.55, 0.17], [-0.19, 0.09, -1.31]]}]}, "ground_state": {"method": "r²SCAN+rVV10", "program": "dft", "energy_above_hull_meV_per_atom": 178, "magnetic_order": "antiferromagnetic", "kind_of_order_is_decided_in_this_method": false}, "notes_on_the_results": {"notes": ["Where the gap without exact exchange is narrow or closed, as it is here, HSE06's electronic permittivity can be far off.", "The remaining notes are on the crystal's structure and ground state.", "The magnetic order is undecided, since the lowest states are too close to rank with confidence.", "The gap depends on the order: in r²SCAN+rVV10 and on the same k-points, another state, with a net moment of 5.0 μB per formula unit, has a gap that is 0.08 eV narrower."]}, "run_times": {"this_property": ["HSE06 single point (54 atoms, 18 k-points, spin-polarised): 4.0 min on 16 vCPUs (Intel Xeon).", "HSE06 DFPT permittivity and Born charges with their ground state (54 atoms, 18 k-points, further k-points of its own for the field's response, spin-polarised): 38 min on 32 vCPUs (Intel Xeon).", "Together these used 21 vCPU-hours."]}}